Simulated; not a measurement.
{"pair": "Be–Ca", "atomic_numbers": [4, 20], "series": ["Short-range repulsion between Be and another atom", "Short-range repulsion between Ca and another atom"], "about": "The energy of two neutral atoms as they're pushed together, over that of the separate atoms in the same method. It sets how an ion scatters and slows in plasma etching, sputtering and implantation. Each value is that of the lowest electronic state found with the nuclei at rest. A real collision can be too fast to stay in that state, and can eject electrons, and in a solid the neighbours change the last few eV.", "method": "All-electron calculations in PySCF, spin-unrestricted, with scalar relativity (spin-free X2C), Gaussian nuclei, density fitting and no spin–orbit coupling. The basis is Dyall's uncontracted all-electron triple-zeta one, to which we added even-tempered diffuse functions, and d and f functions in its gaps. It has no counterpoise correction. Of the functionals, r²SCAN is the main one, and only ωB97M-V has a term for dispersion.", "search": "At each distance r²SCAN searched the spins and the numbers of filled σ, π, δ and φ orbitals, in the like double-zeta basis, with real orbitals and the symmetry C2v. It moved one electron at a time, tried the neighbouring distances' configurations and orbitals, and tried opposite spins on the two atoms. The other methods ranked up to twelve of its configurations within 2 eV of its lowest, in that basis. Its own lowest few and each of theirs were then run in the triple-zeta basis, where each method gives its lowest. They all start from r²SCAN's orbitals, so they can miss a state that it puts higher or lacks, as where Hartree–Fock would part the two spins further, or slide into another of the same symmetry. No solution's stability was tested, so one may be a saddle point, and too high. For each free atom, up to eight within 2 eV were run in every method. A d-block atom was also run from every high-spin filling of its s and d orbitals, and of their hybrids. Under about 100 eV, Hartree–Fock then made a like search of its own for the pair, and gives the lower of its two results. MP2 and CCSD(T) weren't run on that search's states.", "correlated_methods": "CCSD(T) is unrestricted MP2 in the triple-zeta basis, plus the difference between CCSD(T) and MP2 in the double-zeta one, without its highest empty orbitals. For the pair it's the lowest over the configurations that are lowest in r²SCAN, ωB97M-V or MP2. A run with an amplitude over 0.6 has broken down, and isn't counted, for the pair or for an atom. CCSD(T) also needs the same Hartree–Fock determinant in both bases. So under 100 eV it isn't given where a jump in the difference between their MP2 correlation energies suggests otherwise, as at about 0.2% of points. MP2 and CCSD(T) correlate all 24 electrons.", "formulas": "ZBL, Kr–C and Molière aren't calculations of this pair. They're the general screened Coulomb formulas that simulators of sputtering and implantation use, with the last two on Firsov's screening length, as in SDTrimSP's manual (Mutzke et al., report IPP 2019-02).", "numerical_checks": "A sample of 89 pairs was searched again, about twice as widely. Atoms with open d shells are the hardest to search, and there is one such atom in 39 of those pairs, and two in 14. Of the sample's 1845 distances, the second search was over 0.05 eV lower at 5 (at worst by 0.08 eV, for Mg–La at 2.2 Å, or 4% of its energy of 2.11 eV), and the first at 4 (at worst by 0.12 eV, for Br–Zr at 2 Å, or 7.1% of its energy of -1.67 eV). At 24 test geometries of 12 pairs, a much finer grid, exact integrals on the same density, and dropping fewer nearly dependent functions each moved r²SCAN's repulsion by at most 0.004 eV, and at most 0.7%.", "lab_check": "This sort of pair hasn't been checked against measurements, which we have only for pairs of noble gases. Pairs of noble gases missed our check against 26 curves of 14 pairs, which were fitted to the scattering of fast beams between 1954 and 1974, and mostly come from one review (Leonas, Sov. Phys. Usp. 15, 266 (1973)). At the middles of those curves, from 0.4 to 78 eV, r²SCAN's closest approach is off by a mean 5.4% (the mark was 5%, the signed mean is +3.7% and the worst 13%), CCSD(T)'s by 5.4% and the ZBL formula's by 9.7%. In its changes between pairs, of a mean 0.61 Å, r²SCAN is off by 21% (the mark was a third), with the right sign in 219 of the 222 over 0.1 Å.", "doubts": ["Some of these results are doubtful; see the notes after them."], "free_atoms_in_r²SCAN": {"Be": {"spin": 0, "highest_filled_level_eV": -5.75}, "Ca": {"spin": 0, "highest_filled_level_eV": -3.83}}, "energies_eV": [{"distance_Å": 0.07, "r²SCAN": 10272.5, "LDA": 10269.2, "PBE0": 10273.2, "ωB97M-V": 10276.0, "Hartree–Fock": 10279.5, "MP2": 10275.3, "CCSD(T)": 10276.3, "ZBL": 10005.0, "Kr–C": 10362.6, "Molière": 9858.7}, {"distance_Å": 0.1, "r²SCAN": 6094.1, "LDA": 6090.4, "PBE0": 6094.4, "ωB97M-V": 6096.6, "Hartree–Fock": 6101.1, "MP2": 6096.2, "CCSD(T)": 6097.2, "ZBL": 5890.9, "Kr–C": 6126.2, "Molière": 5844.5}, {"distance_Å": 0.125, "r²SCAN": 4300.9, "LDA": 4296.2, "PBE0": 4301.0, "ωB97M-V": 4302.7, "Hartree–Fock": 4307.7, "MP2": 4302.4, "CCSD(T)": 4303.4, "ZBL": 4124.5, "Kr–C": 4302.9, "Molière": 4113.5}, {"distance_Å": 0.15, "r²SCAN": 3198.0, "LDA": 3192.7, "PBE0": 3197.8, "ωB97M-V": 3199.5, "Hartree–Fock": 3205.4, "MP2": 3199.5, "CCSD(T)": 3200.5, "ZBL": 3030.0, "Kr–C": 3174.1, "Molière": 3038.8}, {"distance_Å": 0.2, "r²SCAN": 1946.9, "LDA": 1941.6, "PBE0": 1947.1, "ωB97M-V": 1948.8, "Hartree–Fock": 1954.7, "MP2": 1949.4, "CCSD(T)": 1950.3, "ZBL": 1794.3, "Kr–C": 1902.5, "Molière": 1827.0}, {"distance_Å": 0.25, "r²SCAN": 1266.1, "LDA": 1261.5, "PBE0": 1266.3, "ωB97M-V": 1267.7, "Hartree–Fock": 1272.8, "MP2": 1268.3, "CCSD(T)": 1269.1, "ZBL": 1151.2, "Kr–C": 1240.6, "Molière": 1199.1}, {"distance_Å": 0.3, "r²SCAN": 853.4, "LDA": 849.1, "PBE0": 853.8, "ωB97M-V": 854.9, "Hartree–Fock": 859.1, "MP2": 855.1, "CCSD(T)": 855.9, "ZBL": 778.8, "Kr–C": 854.7, "Molière": 836.1}, {"distance_Å": 0.35, "r²SCAN": 593.6, "LDA": 589.7, "PBE0": 594.1, "ωB97M-V": 594.9, "Hartree–Fock": 598.7, "MP2": 595.0, "CCSD(T)": 595.9, "ZBL": 547.6, "Kr–C": 612.0, "Molière": 609.4}, {"distance_Å": 0.4, "r²SCAN": 426.7, "LDA": 423.0, "PBE0": 427.1, "ωB97M-V": 427.9, "Hartree–Fock": 431.4, "MP2": 428.0, "CCSD(T)": 428.8, "ZBL": 396.7, "Kr–C": 451.0, "Molière": 459.2}, {"distance_Å": 0.45, "r²SCAN": 316.9, "LDA": 313.8, "PBE0": 317.3, "ωB97M-V": 318.2, "Hartree–Fock": 321.5, "MP2": 318.4, "CCSD(T)": 318.9, "ZBL": 294.4, "Kr–C": 339.8, "Molière": 355.1}, {"distance_Å": 0.5, "r²SCAN": 243.0, "LDA": 240.2, "PBE0": 243.4, "ωB97M-V": 244.2, "Hartree–Fock": 247.4, "MP2": 244.5, "CCSD(T)": 245.0, "ZBL": 223.0, "Kr–C": 260.7, "Molière": 280.1}, {"distance_Å": 0.6, "r²SCAN": 153.6, "LDA": 151.3, "PBE0": 153.9, "ωB97M-V": 154.7, "Hartree–Fock": 157.2, "MP2": 155.1, "CCSD(T)": 155.4, "ZBL": 134.2, "Kr–C": 160.2, "Molière": 182.0}, {"distance_Å": 0.7, "r²SCAN": 100.4, "LDA": 98.5, "PBE0": 100.8, "ωB97M-V": 101.5, "Hartree–Fock": 104.1, "MP2": 102.1, "CCSD(T)": 102.4, "ZBL": 84.88, "Kr–C": 102.9, "Molière": 123.2}, {"distance_Å": 0.8, "r²SCAN": 65.32, "LDA": 63.68, "PBE0": 65.68, "ωB97M-V": 66.35, "Hartree–Fock": 68.77, "MP2": 66.9, "CCSD(T)": 67.22, "ZBL": 55.77, "Kr–C": 68.51, "Molière": 85.71}, {"distance_Å": 0.9, "r²SCAN": 42.15, "LDA": 40.83, "PBE0": 42.54, "ωB97M-V": 43.17, "Hartree–Fock": 45.3, "MP2": 43.71, "CCSD(T)": 43.99, "ZBL": 37.73, "Kr–C": 46.92, "Molière": 60.77}, {"distance_Å": 1.0, "r²SCAN": 27.41, "LDA": 26.36, "PBE0": 27.85, "ωB97M-V": 28.44, "Hartree–Fock": 30.29, "MP2": 28.99, "CCSD(T)": 29.22, "ZBL": 26.13, "Kr–C": 32.88, "Molière": 43.71}, {"distance_Å": 1.1, "r²SCAN": 18.25, "LDA": 17.42, "PBE0": 18.73, "ωB97M-V": 19.29, "Hartree–Fock": 20.86, "MP2": 19.91, "CCSD(T)": 20.03, "ZBL": 18.44, "Kr–C": 23.48, "Molière": 31.78}, {"distance_Å": 1.2, "r²SCAN": 12.59, "LDA": 11.94, "PBE0": 13.1, "ωB97M-V": 13.66, "Hartree–Fock": 14.9, "MP2": 14.37, "CCSD(T)": 14.38, "ZBL": 13.23, "Kr–C": 17.04, "Molière": 23.31}, {"distance_Å": 1.3, "r²SCAN": 9.043, "LDA": 8.562, "PBE0": 9.588, "ωB97M-V": 10.15, "Hartree–Fock": 11.07, "MP2": 10.84, "CCSD(T)": 10.83, "ZBL": 9.618, "Kr–C": 12.52, "Molière": 17.22}, {"distance_Å": 1.4, "r²SCAN": 6.745, "LDA": 6.412, "PBE0": 7.316, "ωB97M-V": 7.905, "Hartree–Fock": 8.524, "MP2": 8.511, "CCSD(T)": 8.519, "ZBL": 7.081, "Kr–C": 9.302, "Molière": 12.8}, {"distance_Å": 1.5, "r²SCAN": 5.157, "LDA": 4.934, "PBE0": 5.741, "ωB97M-V": 6.365, "Hartree–Fock": 6.752, "MP2": 6.892, "CCSD(T)": 6.91, "ZBL": 5.271, "Kr–C": 6.972, "Molière": 9.566}, {"distance_Å": 1.6, "r²SCAN": 3.983, "LDA": 3.827, "PBE0": 4.558, "ωB97M-V": 5.218, "Hartree–Fock": 5.442, "MP2": 5.697, "CCSD(T)": 5.703, "ZBL": 3.965, "Kr–C": 5.265, "Molière": 7.18}, {"distance_Å": 1.8, "r²SCAN": 2.361, "LDA": 2.267, "PBE0": 2.879, "ωB97M-V": 3.573, "Hartree–Fock": 3.614, "MP2": 4.042, "CCSD(T)": 3.985, "ZBL": 2.307, "Kr–C": 3.056, "Molière": 4.091}, {"distance_Å": 2.0, "r²SCAN": 1.396, "LDA": 1.354, "PBE0": 1.861, "ωB97M-V": 2.562, "Hartree–Fock": 2.481, "MP2": 2.633, "CCSD(T)": 2.659, "ZBL": 1.388, "Kr–C": 1.806, "Molière": 2.36}, {"distance_Å": 2.2, "r²SCAN": 0.632, "LDA": 0.668, "PBE0": 0.994, "ωB97M-V": 1.653, "Hartree–Fock": 1.507, "MP2": 1.656, "CCSD(T)": 1.672, "ZBL": 0.86, "Kr–C": 1.082, "Molière": 1.375}, {"distance_Å": 2.4, "r²SCAN": 0.128, "LDA": 0.227, "PBE0": 0.49, "ωB97M-V": 1.1, "Hartree–Fock": 0.844, "MP2": 1.07, "CCSD(T)": 1.011, "ZBL": 0.546, "Kr–C": 0.655, "Molière": 0.808}, {"distance_Å": 2.6, "r²SCAN": -0.065, "LDA": -0.068, "PBE0": 0.19, "ωB97M-V": 0.56, "Hartree–Fock": 0.489, "MP2": 0.716, "CCSD(T)": 0.525, "ZBL": 0.355, "Kr–C": 0.4, "Molière": 0.478}, {"distance_Å": 2.8, "r²SCAN": -0.234, "LDA": -0.315, "PBE0": -0.073, "ωB97M-V": 0.252, "Hartree–Fock": 0.161, "MP2": 0.457, "CCSD(T)": 0.235, "ZBL": 0.235, "Kr–C": 0.245, "Molière": 0.284}], "closest_approach": {"about": "The turning point of a head-on collision with that energy in the centre-of-mass frame, by interpolating each method's energies.", "values": [{"energy_eV": 1, "distance_Å": {"r²SCAN": 2.095, "LDA": 2.094, "PBE0": 2.198, "ωB97M-V": 2.435, "Hartree–Fock": 2.341, "MP2": 2.433, "CCSD(T)": 2.404, "ZBL": 2.136, "Kr–C": 2.231, "Molière": 2.319}, "formulas'_errors_in_%_of_r²SCAN's_distance": {"ZBL": 1.9, "Kr–C": 6.5, "Molière": 10.7}, "of_the_methods_but_Hartree–Fock": {"spread_in_%_of_r²SCAN's_distance": 16.3, "against_ZBL": "they disagree on the sign"}}, {"energy_eV": 3, "distance_Å": {"r²SCAN": 1.708, "LDA": 1.693, "PBE0": 1.782, "ωB97M-V": 1.908, "Hartree–Fock": 1.902, "MP2": 1.941, "CCSD(T)": 1.943, "ZBL": 1.701, "Kr–C": 1.807, "Molière": 1.912}, "formulas'_errors_in_%_of_r²SCAN's_distance": {"ZBL": -0.4, "Kr–C": 5.8, "Molière": 11.9}, "of_the_methods_but_Hartree–Fock": {"spread_in_%_of_r²SCAN's_distance": 14.6, "against_ZBL": "they disagree on the sign"}}, {"energy_eV": 10, "distance_Å": {"r²SCAN": 1.268, "LDA": 1.252, "PBE0": 1.286, "ωB97M-V": 1.306, "Hartree–Fock": 1.337, "MP2": 1.332, "CCSD(T)": 1.332, "ZBL": 1.288, "Kr–C": 1.375, "Molière": 1.485}, "formulas'_errors_in_%_of_r²SCAN's_distance": {"ZBL": 1.5, "Kr–C": 8.4, "Molière": 17.1}, "of_the_methods_but_Hartree–Fock": {"spread_in_%_of_r²SCAN's_distance": 6.3, "against_ZBL": "they disagree on the sign"}}, {"energy_eV": 30, "distance_Å": {"r²SCAN": 0.979, "LDA": 0.97, "PBE0": 0.982, "ωB97M-V": 0.987, "Hartree–Fock": 1.002, "MP2": 0.991, "CCSD(T)": 0.993, "ZBL": 0.962, "Kr–C": 1.027, "Molière": 1.118}, "formulas'_errors_in_%_of_r²SCAN's_distance": {"ZBL": -1.7, "Kr–C": 4.9, "Molière": 14.3}, "of_the_methods_but_Hartree–Fock": {"spread_in_%_of_r²SCAN's_distance": 2.4, "against_ZBL": "all stop the atoms farther apart"}}, {"energy_eV": 100, "distance_Å": {"r²SCAN": 0.701, "LDA": 0.696, "PBE0": 0.702, "ωB97M-V": 0.704, "Hartree–Fock": 0.71, "MP2": 0.705, "CCSD(T)": 0.706, "ZBL": 0.663, "Kr–C": 0.707, "Molière": 0.757}, "formulas'_errors_in_%_of_r²SCAN's_distance": {"ZBL": -5.4, "Kr–C": 0.8, "Molière": 7.9}, "of_the_methods_but_Hartree–Fock": {"spread_in_%_of_r²SCAN's_distance": 1.3, "against_ZBL": "all stop the atoms farther apart"}}, {"energy_eV": 300, "distance_Å": {"r²SCAN": 0.4599, "LDA": 0.458, "PBE0": 0.4601, "ωB97M-V": 0.4607, "Hartree–Fock": 0.4627, "MP2": 0.4608, "CCSD(T)": 0.4611, "ZBL": 0.4468, "Kr–C": 0.4731, "Molière": 0.4851}, "formulas'_errors_in_%_of_r²SCAN's_distance": {"ZBL": -2.9, "Kr–C": 2.9, "Molière": 5.5}, "of_the_methods_but_Hartree–Fock": {"spread_in_%_of_r²SCAN's_distance": 0.7, "against_ZBL": "all stop the atoms farther apart"}}, {"energy_eV": 1000, "distance_Å": {"r²SCAN": 0.2794, "LDA": 0.2788, "PBE0": 0.2794, "ωB97M-V": 0.2796, "Hartree–Fock": 0.2802, "MP2": 0.2796, "CCSD(T)": 0.2797, "ZBL": 0.2674, "Kr–C": 0.2782, "Molière": 0.2743}, "formulas'_errors_in_%_of_r²SCAN's_distance": {"ZBL": -4.3, "Kr–C": -0.4, "Molière": -1.8}, "of_the_methods_but_Hartree–Fock": {"spread_in_%_of_r²SCAN's_distance": 0.3, "against_ZBL": "all stop the atoms farther apart"}}, {"energy_eV": 3000, "distance_Å": {"r²SCAN": 0.1558, "LDA": 0.1557, "PBE0": 0.1558, "ωB97M-V": 0.1559, "Hartree–Fock": 0.1561, "MP2": 0.1559, "CCSD(T)": 0.1559, "ZBL": 0.1509, "Kr–C": 0.155, "Molière": 0.1511}, "formulas'_errors_in_%_of_r²SCAN's_distance": {"ZBL": -3.2, "Kr–C": -0.5, "Molière": -3.0}, "of_the_methods_but_Hartree–Fock": {"spread_in_%_of_r²SCAN's_distance": 0.2, "against_ZBL": "all stop the atoms farther apart"}}]}, "momentum_transfer_cross_section": {"about": "The classical scattering integral of 1 − cos θ over the impact area, at that energy in the centre-of-mass frame, by our own quadrature. A calculated curve counts only where it's positive, so the pair's attraction is left out. The nuclear stopping is the energy that the moving atom loses to one at rest, integrated over the impact area, and so is that area times half its loss in a head-on collision. It's for the elements' mean masses, and leaves out electronic stopping.", "values": [{"energy_eV": 100, "area_Å²": {"r²SCAN": 1.94, "LDA": 1.91, "PBE0": 1.94, "ωB97M-V": 1.95, "Hartree–Fock": 2.0, "MP2": 1.96, "CCSD(T)": 1.97, "ZBL": 1.77, "Kr–C": 2.02, "Molière": 2.37}, "formulas'_errors_in_%_of_r²SCAN's_area": {"ZBL": -8.5, "Kr–C": 4.2, "Molière": 22.2}, "nuclear_stopping": {"Be on Ca": {"energy_in_the_laboratory_eV": 122, "eV_Å²": {"r²SCAN": 71.2, "ZBL": 65.1}}, "Ca on Be": {"energy_in_the_laboratory_eV": 545, "eV_Å²": {"r²SCAN": 317.0, "ZBL": 290.0}}}}, {"energy_eV": 300, "area_Å²": {"r²SCAN": 0.924, "LDA": 0.914, "PBE0": 0.924, "ωB97M-V": 0.926, "Hartree–Fock": 0.938, "MP2": 0.928, "CCSD(T)": 0.929, "ZBL": 0.847, "Kr–C": 0.958, "Molière": 1.06}, "formulas'_errors_in_%_of_r²SCAN's_area": {"ZBL": -8.3, "Kr–C": 3.7, "Molière": 14.3}, "nuclear_stopping": {"Be on Ca": {"energy_in_the_laboratory_eV": 367, "eV_Å²": {"r²SCAN": 102.0, "ZBL": 93.3}}, "Ca on Be": {"energy_in_the_laboratory_eV": 1634, "eV_Å²": {"r²SCAN": 453.0, "ZBL": 415.0}}}}, {"energy_eV": 1000, "area_Å²": {"r²SCAN": 0.354, "LDA": 0.352, "PBE0": 0.354, "ωB97M-V": 0.355, "Hartree–Fock": 0.357, "MP2": 0.355, "CCSD(T)": 0.355, "ZBL": 0.329, "Kr–C": 0.363, "Molière": 0.366}, "formulas'_errors_in_%_of_r²SCAN's_area": {"ZBL": -7.1, "Kr–C": 2.4, "Molière": 3.3}, "nuclear_stopping": {"Be on Ca": {"energy_in_the_laboratory_eV": 1225, "eV_Å²": {"r²SCAN": 130.0, "ZBL": 121.0}}, "Ca on Be": {"energy_in_the_laboratory_eV": 5447, "eV_Å²": {"r²SCAN": 579.0, "ZBL": 537.0}}}}, {"energy_eV": 3000, "area_Å²": {"r²SCAN": 0.128, "LDA": 0.127, "PBE0": 0.128, "ωB97M-V": 0.128, "Hartree–Fock": 0.128, "MP2": 0.128, "CCSD(T)": 0.128, "ZBL": 0.117, "Kr–C": 0.126, "Molière": 0.121}, "formulas'_errors_in_%_of_r²SCAN's_area": {"ZBL": -7.9, "Kr–C": -1.4, "Molière": -4.8}, "nuclear_stopping": {"Be on Ca": {"energy_in_the_laboratory_eV": 3675, "eV_Å²": {"r²SCAN": 141.0, "ZBL": 129.0}}, "Ca on Be": {"energy_in_the_laboratory_eV": 16341, "eV_Å²": {"r²SCAN": 625.0, "ZBL": 575.0}}}}]}, "electronic_states": {"about": "In r²SCAN. The screening is the energy as a share of the bare nuclei's repulsion. The spin is the excess of electrons with one spin over those with the other, or 2S. Where S² is well over S(S + 1), the determinant mixes several spin states, and its spin needn't be the true ground state's. Other methods' spins are given where their lowest configuration's differs. A dipole is positive if the second atom's end is. The next configuration's energy is over the lowest's, and is given only where one that was run lies within 1 eV. It has to differ in its numbers of σ, π, δ or φ electrons, or of doubly filled orbitals.", "values": [{"distance_Å": 0.07, "screening": 0.624, "electrons": "12 σ, 10 π, 2 δ", "spin": 6, "S²": 12.0, "highest_filled_level_eV": -3.61, "dipole_D": 2.11, "starts_tried": 17}, {"distance_Å": 0.1, "screening": 0.529, "electrons": "13 σ, 10 π, 1 δ", "spin": 4, "S²": 6.0, "highest_filled_level_eV": -3.6, "dipole_D": 2.07, "starts_tried": 17}, {"distance_Å": 0.125, "screening": 0.467, "electrons": "13 σ, 10 π, 1 δ", "spin": 4, "S²": 6.0, "highest_filled_level_eV": -2.95, "dipole_D": 2.03, "spin_in_other_methods": {"LDA": 2, "PBE0": 2, "ωB97M-V": 2, "MP2": 2, "CCSD(T)": 2}, "next_configuration_eV": 0.32, "starts_tried": 20}, {"distance_Å": 0.15, "screening": 0.416, "electrons": "13 σ, 11 π", "spin": 2, "S²": 2.01, "highest_filled_level_eV": -3.19, "dipole_D": 1.44, "next_configuration_eV": 0.63, "starts_tried": 19}, {"distance_Å": 0.2, "screening": 0.338, "electrons": "13 σ, 11 π", "spin": 2, "S²": 2.0, "highest_filled_level_eV": -3.58, "dipole_D": 1.21, "starts_tried": 18}, {"distance_Å": 0.25, "screening": 0.275, "electrons": "13 σ, 11 π", "spin": 2, "S²": 2.0, "highest_filled_level_eV": -3.51, "dipole_D": 1.07, "spin_in_other_methods": {"LDA": 0}, "next_configuration_eV": 0.59, "starts_tried": 16}, {"distance_Å": 0.3, "screening": 0.222, "electrons": "13 σ, 11 π", "spin": 2, "S²": 2.0, "highest_filled_level_eV": -3.44, "dipole_D": 0.94, "spin_in_other_methods": {"LDA": 0, "ωB97M-V": 0, "MP2": 0}, "next_configuration_eV": 0.09, "starts_tried": 15}, {"distance_Å": 0.35, "screening": 0.18, "electrons": "12 σ, 12 π", "spin": 0, "S²": 0.0, "highest_filled_level_eV": -2.33, "dipole_D": -4.67, "spin_in_other_methods": {"Hartree–Fock": 2}, "next_configuration_eV": 0.11, "starts_tried": 14}, {"distance_Å": 0.4, "screening": 0.148, "electrons": "12 σ, 12 π", "spin": 0, "S²": 0.0, "highest_filled_level_eV": -2.4, "dipole_D": -4.41, "spin_in_other_methods": {"PBE0": 2, "Hartree–Fock": 2}, "next_configuration_eV": 0.01, "starts_tried": 15}, {"distance_Å": 0.45, "screening": 0.124, "electrons": "13 σ, 11 π", "spin": 2, "S²": 2.0, "highest_filled_level_eV": -3.57, "dipole_D": 0.41, "spin_in_other_methods": {"LDA": 0}, "next_configuration_eV": 0.39, "starts_tried": 14}, {"distance_Å": 0.5, "screening": 0.105, "electrons": "13 σ, 11 π", "spin": 2, "S²": 2.01, "highest_filled_level_eV": -3.47, "dipole_D": 0.09, "starts_tried": 16}, {"distance_Å": 0.6, "screening": 0.08, "electrons": "14 σ, 10 π", "spin": 2, "S²": 2.01, "highest_filled_level_eV": -4.09, "dipole_D": 3.14, "next_configuration_eV": 0.47, "starts_tried": 14}, {"distance_Å": 0.7, "screening": 0.061, "electrons": "14 σ, 10 π", "spin": 2, "S²": 2.01, "highest_filled_level_eV": -4.37, "dipole_D": 3.66, "starts_tried": 10}, {"distance_Å": 0.8, "screening": 0.0454, "electrons": "14 σ, 10 π", "spin": 2, "S²": 2.01, "highest_filled_level_eV": -4.27, "dipole_D": 4.15, "starts_tried": 12}, {"distance_Å": 0.9, "screening": 0.0329, "electrons": "14 σ, 10 π", "spin": 2, "S²": 2.02, "highest_filled_level_eV": -4.07, "dipole_D": 4.63, "starts_tried": 13}, {"distance_Å": 1.0, "screening": 0.0238, "electrons": "14 σ, 10 π", "spin": 2, "S²": 2.03, "highest_filled_level_eV": -3.91, "dipole_D": 5.03, "starts_tried": 14}, {"distance_Å": 1.1, "screening": 0.0174, "electrons": "14 σ, 10 π", "spin": 2, "S²": 2.04, "highest_filled_level_eV": -3.8, "dipole_D": 5.26, "starts_tried": 18}, {"distance_Å": 1.2, "screening": 0.0131, "electrons": "14 σ, 10 π", "spin": 2, "S²": 2.07, "highest_filled_level_eV": -3.74, "dipole_D": 5.3, "next_configuration_eV": 0.97, "starts_tried": 18}, {"distance_Å": 1.3, "screening": 0.0102, "electrons": "14 σ, 10 π", "spin": 2, "S²": 2.13, "highest_filled_level_eV": -3.74, "dipole_D": 4.99, "next_configuration_eV": 0.94, "starts_tried": 18}, {"distance_Å": 1.4, "screening": 0.0082, "electrons": "14 σ, 10 π", "spin": 2, "S²": 2.18, "highest_filled_level_eV": -3.75, "dipole_D": 4.58, "next_configuration_eV": 0.8, "starts_tried": 18}, {"distance_Å": 1.5, "screening": 0.00671, "electrons": "14 σ, 10 π", "spin": 2, "S²": 2.21, "highest_filled_level_eV": -3.77, "dipole_D": 4.27, "next_configuration_eV": 0.71, "starts_tried": 19}, {"distance_Å": 1.6, "screening": 0.00553, "electrons": "14 σ, 10 π", "spin": 2, "S²": 2.2, "highest_filled_level_eV": -3.79, "dipole_D": 4.2, "next_configuration_eV": 0.68, "starts_tried": 19}, {"distance_Å": 1.8, "screening": 0.00369, "electrons": "14 σ, 10 π", "spin": 2, "S²": 2.15, "highest_filled_level_eV": -3.6, "dipole_D": 4.69, "next_configuration_eV": 0.72, "starts_tried": 18}, {"distance_Å": 2.0, "screening": 0.00242, "electrons": "14 σ, 10 π", "spin": 2, "S²": 2.12, "highest_filled_level_eV": -3.08, "dipole_D": 5.37, "next_configuration_eV": 0.22, "starts_tried": 19}, {"distance_Å": 2.2, "screening": 0.00121, "electrons": "15 σ, 9 π", "spin": 2, "S²": 2.06, "highest_filled_level_eV": -3.47, "dipole_D": 2.13, "next_configuration_eV": 0.29, "starts_tried": 17}, {"distance_Å": 2.4, "screening": 0.000266, "electrons": "15 σ, 9 π", "spin": 2, "S²": 2.07, "highest_filled_level_eV": -3.23, "dipole_D": 2.61, "spin_in_other_methods": {"ωB97M-V": 0, "MP2": 0, "CCSD(T)": 0}, "next_configuration_eV": 0.49, "starts_tried": 17}, {"distance_Å": 2.6, "screening": -0.000147, "electrons": "15 σ, 9 π", "spin": 2, "S²": 2.08, "highest_filled_level_eV": -3.03, "dipole_D": 3.04, "spin_in_other_methods": {"LDA": 0, "PBE0": 0, "ωB97M-V": 0, "Hartree–Fock": 0, "MP2": 0, "CCSD(T)": 0}, "next_configuration_eV": 0.08, "starts_tried": 17}, {"distance_Å": 2.8, "screening": -0.000568, "electrons": "16 σ, 8 π", "spin": 0, "S²": 0.58, "highest_filled_level_eV": -3.53, "dipole_D": 1.44, "next_configuration_eV": 0.17, "starts_tried": 15}]}, "convergence_with_the_basis": [{"distance_Å": 0.15, "r²SCAN_eV": {"double_zeta": 3207.3, "triple_zeta": 3198.0, "quadruple_zeta": 3196.9}, "triple_over_quadruple_in_%": 0.0}, {"distance_Å": 0.45, "r²SCAN_eV": {"double_zeta": 319.5, "triple_zeta": 316.9, "quadruple_zeta": 316.8}, "triple_over_quadruple_in_%": 0.0}, {"distance_Å": 1.0, "r²SCAN_eV": {"double_zeta": 28.05, "triple_zeta": 27.41, "quadruple_zeta": 27.35}, "triple_over_quadruple_in_%": 0.2}, {"distance_Å": 1.8, "r²SCAN_eV": {"double_zeta": 2.486, "triple_zeta": 2.361, "quadruple_zeta": 2.348}, "triple_over_quadruple_in_%": 0.6}], "against_VASP": {"about": "How close VASP's PAW files can come. These are other runs than those above: r²SCAN without spin and with Fermi smearing of 0.3 eV, for the pair and its atoms, so that both codes treat spin and occupations alike. The values are free energies. VASP had its PBE-made files, a cubic box of 11 Å and the stated cutoff. Its error is against PySCF with all electrons, and includes those of its frozen cores, its overlapping spheres, its cutoff and its box, and that of PySCF's basis. The box's reached 3.5% in tests with Cs, at 3 eV. VASP's error is given as a percentage only where the all-electron repulsion is over 3 eV. A null is a run that didn't converge or finish, as VASP's may not where its spheres overlap far.", "values": [{"distance_Å": 0.5, "all_electrons_eV": 243.3, "VASP_eV": {"Be and Ca_pv at 400 eV": 153.4, "Be_sv and Ca_sv at 400 eV": null, "Be_sv_GW and Ca_sv_GW at 900 eV": 322.7}, "error_in_%": {"Be and Ca_pv at 400 eV": -37.0, "Be_sv_GW and Ca_sv_GW at 900 eV": 32.6}}, {"distance_Å": 0.6, "all_electrons_eV": 154.2, "VASP_eV": {"Be and Ca_pv at 400 eV": 96.42, "Be_sv and Ca_sv at 400 eV": 205.7, "Be_sv_GW and Ca_sv_GW at 900 eV": 191.3}, "error_in_%": {"Be and Ca_pv at 400 eV": -37.5, "Be_sv and Ca_sv at 400 eV": 33.4, "Be_sv_GW and Ca_sv_GW at 900 eV": 24.0}}, {"distance_Å": 0.7, "all_electrons_eV": 101.3, "VASP_eV": {"Be and Ca_pv at 400 eV": 62.49, "Be_sv and Ca_sv at 400 eV": 131.2, "Be_sv_GW and Ca_sv_GW at 900 eV": 112.6}, "error_in_%": {"Be and Ca_pv at 400 eV": -38.3, "Be_sv and Ca_sv at 400 eV": 29.5, "Be_sv_GW and Ca_sv_GW at 900 eV": 11.2}}, {"distance_Å": 0.8, "all_electrons_eV": 66.1, "VASP_eV": {"Be and Ca_pv at 400 eV": 41.76, "Be_sv and Ca_sv at 400 eV": 85.08, "Be_sv_GW and Ca_sv_GW at 900 eV": 68.28}, "error_in_%": {"Be and Ca_pv at 400 eV": -36.8, "Be_sv and Ca_sv at 400 eV": 28.7, "Be_sv_GW and Ca_sv_GW at 900 eV": 3.3}}, {"distance_Å": 0.9, "all_electrons_eV": 42.86, "VASP_eV": {"Be and Ca_pv at 400 eV": 28.89, "Be_sv and Ca_sv at 400 eV": 53.6, "Be_sv_GW and Ca_sv_GW at 900 eV": 43.17}, "error_in_%": {"Be and Ca_pv at 400 eV": -32.6, "Be_sv and Ca_sv at 400 eV": 25.1, "Be_sv_GW and Ca_sv_GW at 900 eV": 0.7}}, {"distance_Å": 1.0, "all_electrons_eV": 28.07, "VASP_eV": {"Be and Ca_pv at 400 eV": 20.8, "Be_sv and Ca_sv at 400 eV": 32.74, "Be_sv_GW and Ca_sv_GW at 900 eV": 28.17}, "error_in_%": {"Be and Ca_pv at 400 eV": -25.9, "Be_sv and Ca_sv at 400 eV": 16.6, "Be_sv_GW and Ca_sv_GW at 900 eV": 0.4}}, {"distance_Å": 1.1, "all_electrons_eV": 18.85, "VASP_eV": {"Be and Ca_pv at 400 eV": 15.57, "Be_sv and Ca_sv at 400 eV": 20.34, "Be_sv_GW and Ca_sv_GW at 900 eV": 18.92}, "error_in_%": {"Be and Ca_pv at 400 eV": -17.4, "Be_sv and Ca_sv at 400 eV": 7.9, "Be_sv_GW and Ca_sv_GW at 900 eV": 0.4}}, {"distance_Å": 1.2, "all_electrons_eV": 13.15, "VASP_eV": {"Be and Ca_pv at 400 eV": 12.02, "Be_sv and Ca_sv at 400 eV": 13.53, "Be_sv_GW and Ca_sv_GW at 900 eV": 13.22}, "error_in_%": {"Be and Ca_pv at 400 eV": -8.6, "Be_sv and Ca_sv at 400 eV": 2.8, "Be_sv_GW and Ca_sv_GW at 900 eV": 0.5}}, {"distance_Å": 1.3, "all_electrons_eV": 9.594, "VASP_eV": {"Be and Ca_pv at 400 eV": 9.479, "Be_sv and Ca_sv at 400 eV": 9.756, "Be_sv_GW and Ca_sv_GW at 900 eV": 9.664}, "error_in_%": {"Be and Ca_pv at 400 eV": -1.2, "Be_sv and Ca_sv at 400 eV": 1.7, "Be_sv_GW and Ca_sv_GW at 900 eV": 0.7}}, {"distance_Å": 1.4, "all_electrons_eV": 7.285, "VASP_eV": {"Be and Ca_pv at 400 eV": 7.545, "Be_sv and Ca_sv at 400 eV": 7.451, "Be_sv_GW and Ca_sv_GW at 900 eV": 7.336}, "error_in_%": {"Be and Ca_pv at 400 eV": 3.6, "Be_sv and Ca_sv at 400 eV": 2.3, "Be_sv_GW and Ca_sv_GW at 900 eV": 0.7}}, {"distance_Å": 1.5, "all_electrons_eV": 5.668, "VASP_eV": {"Be and Ca_pv at 400 eV": 6.0, "Be_sv and Ca_sv at 400 eV": 5.814, "Be_sv_GW and Ca_sv_GW at 900 eV": 5.698}, "error_in_%": {"Be and Ca_pv at 400 eV": 5.9, "Be_sv and Ca_sv at 400 eV": 2.6, "Be_sv_GW and Ca_sv_GW at 900 eV": 0.5}}, {"distance_Å": 1.6, "all_electrons_eV": 4.425, "VASP_eV": {"Be and Ca_pv at 400 eV": 4.724, "Be_sv and Ca_sv at 400 eV": 4.541, "Be_sv_GW and Ca_sv_GW at 900 eV": 4.442}, "error_in_%": {"Be and Ca_pv at 400 eV": 6.7, "Be_sv and Ca_sv at 400 eV": 2.6, "Be_sv_GW and Ca_sv_GW at 900 eV": 0.4}}]}, "notes_on_the_results": {"doubts": ["At 1.2, 1.3, 1.4, 1.5, 1.6, 1.8, 2.6, 2.8 Å a coupled-cluster amplitude is over 0.25, so one determinant describes the pair poorly, and MP2 and CCSD(T) are less sure there."]}, "run_times": ["a free atom's levels in PySCF, in r²SCAN and then Hartree–Fock, to choose its frozen core, 2 runs (1 atoms): 2 to 3 s each on 16 vCPUs (AMD EPYC).", "all-electron runs of a free atom in PySCF: a search of its configurations in r²SCAN, and then LDA, PBE0, ωB97M-V, Hartree–Fock, MP2 and CCSD(T), 2 runs (1 atoms): 8 to 37 s each on 16 vCPUs (AMD EPYC).", "all-electron runs of the pair at each distance in PySCF: a search of its configurations in r²SCAN, and then LDA, PBE0, ωB97M-V, Hartree–Fock, MP2 and CCSD(T) (2 atoms): 1,437 s on 16 vCPUs (Intel Xeon).", "a search of the pair's configurations, in all-electron Hartree–Fock in PySCF (2 atoms): 223 s on 16 vCPUs (AMD EPYC).", "all-electron r²SCAN single points without spin in PySCF, of the pair and its atoms (2 atoms): 19 s on 16 vCPUs (AMD EPYC)."]}